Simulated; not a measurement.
{"compound": "Sr(C9H23N3)(C2H12B2N)2", "formula": "C13H47B4N5Sr", "g_per_mol": 404.4, "ligands_with_charges_guessed_from_their_bond_lengths": {"C9H23N3": "CN(C)CCN(C)CCN(C)C, bound by 3 N in the start", "C2H12B2N": "[BH3-][N+]([BH3-])(C)C, bound by 2 B and 4 H in the start"}, "crystal": "This packing is hypothetical. The start is the measured structure of Ba(C9H23N3)(C2H12B2N)2 (at 193 K, Scott R. Daly et al., 2012, doi:10.1021/ic2016879; COD 4329404), with its Ba replaced by Sr. A real crystal of the compound, if there is one, may pack or join in another way, which would probably make it less volatile. As it's used here, it's in P2_1/c and is made of molecules, with 4 C13H47B4N5Sr in a primitive cell.", "method": "Plane-wave PAW DFT in VASP 6.6.1, at 520 eV, without spin–orbit coupling. rev-vdW-DF2 relaxed the crystal, with its cell and in its starting symmetry unless a mode at Γ proved clearly unstable, and the free molecule. r²SCAN-D4, r²SCAN+rVV10 and, in all but the dearest crystals, PBE0-D4 are single points on those structures. The compound is taken to stay this crystal and to evaporate whole: melting, other crystal forms, the loss of a ligand and decomposition weren't calculated, so a value doesn't show that it can be sublimed. Each molecule is in a cube that keeps it over 9 Å from its images, with a dipole correction. The crystal's k-mesh is 2×1×1 for its energies, in a primitive cell of 9.3×14.5×18.2 Å, and repeats over at least 10.5 Å for its relaxation. PBE0's exact exchange is cut off at 7 Å in both phases. No larger or smaller molecule was tried in the vapour. Its vibrations weren't calculated, so it has no vapour pressure, and the crystal's stability is untested.", "known_errors": ["In a check against measurements, rev-vdW-DF2 met our marks for enthalpies and temperatures, but missed our mark for changes between like compounds. They're mostly halides, carbonyls, cyclopentadienyls and β-diketonates, with no amide or alkoxide. Some vibrations, single points and gases' shapes were redone after its first scores.", "On 69 measured crystals the enthalpy's mean error was 13% in rev-vdW-DF2, 13% in r²SCAN-D4, 19% in r²SCAN+rVV10 and 11% in PBE0-D4, with biases of +8%, +3%, +17% and +3%. Part of that is the measurements', as two of one compound differ by 13% on average, in the 39 that have several. In rev-vdW-DF2 the change between 92 like pairs was off by 14 kJ/mol (81% of its mean size), with the right sign in 40 of the 53 changes of 10 kJ/mol or more.", "On 29, the kelvins at which a measured pressure is reached were off by 8%, 12%, 8% and 12%, in that order of methods, and the pressures by a mean 1.0, 1.6, 1.0 and 1.7 powers of ten. For the 16 metal-organics, hypothetical packings included, log10 of the calculated pressure over the measured one averaged +1.2, +1.9, +0.1 and +2.4, and 9 M(acac)3's entropies of sublimation were 12 to 20% too high, which r²SCAN+rVV10's high enthalpies offset.", "Hypothetical packings were off by 24% in 25 enthalpies and 15% in 6 temperatures, in rev-vdW-DF2. The worst temperature, ZrBr4's, was off by -44%.", "A second DFT program, our DFT code, repeated 44 early crystals' static energies on the same structures. It differed by a mean 1.5% in r²SCAN+rVV10, but was always lower in rev-vdW-DF2: by 4 to 7% for compounds with carbon, and by up to 18% for halides.", "In small crystals, 680 eV (six tested) or finer grids (five) moved the static energies by 0.6% at most. Another 3 Å on the least vacuum and the mesh's least repeat (eleven) moved them by up to 0.3%, or 2% in SbI3. A larger cell for the vibrations moved six crystals' entropies by up to 1.6%, and their lowest optical modes by up to 7%, but in 39 whose first cell had forces of over 0.04 eV/Å it moved the entropy by up to 6%, and in 17 of those a low mode by 10 to 58%. ", "For a random 30 early molecules of over 35 atoms, a longer search of the gas's shapes, from another seed, gained at most 0.6 kJ/mol (0.3% of the static energy). "], "spin": {"net_unpaired_electrons": "0", "about": "No other spin of the crystal's own molecule was calculated."}, "sublimation": [{"change": "Sr(C9H23N3)(C2H12B2N)2, crystal → Sr(C9H23N3)(C2H12B2N)2, gas", "static_energy_kJ_per_mol": {"rev-vdW-DF2": 151.2, "r²SCAN-D4": 130.7, "r²SCAN+rVV10": 150.9, "PBE0-D4": 124.5, "range": "26.7 kJ/mol, 19% of their mean size"}, "enthalpy_at_298_K_kJ_per_mol_guessed_as_2RT_less": {"rev-vdW-DF2": 146.3, "r²SCAN-D4": 125.7, "r²SCAN+rVV10": 146.0, "PBE0-D4": 119.5, "range": "26.8 kJ/mol, 20% of their mean size"}}], "parts_of_the_first_static_energy_kJ_per_mol": {"parting_the_rigid_molecules_in_rev-vdW-DF2": 158.2, "their_relaxing_in_the_gas_in_rev-vdW-DF2": -7.0, "the_D4_term_of_r²SCAN-D4": 77.2, "the_D4_term_of_PBE0-D4": 118.1}, "in_rev-vdW-DF2": {"mean_bonds_Å": {"relaxed_crystal": {"Sr–N": 2.791, "Sr–B": 3.013}, "gas": {"Sr–N": 2.841, "Sr–B": 2.969}}, "crystal": {"density_g_per_cm3": 1.108, "short_contacts_between_molecules_Å": {"B···H": 2.77, "H···H": 2.12, "C···B": 3.62}, "space_group": "P2_1/c", "hall_symbol": "-P 2ybc", "cell_Å_and_degrees": [9.258, 18.173, 16.418, 90.0, 118.637, 90.0], "fractional_sites": "Sr 0.5661 0.7784 0.9256; N 0.5693 0.9082 0.7622; N 0.8738 0.6321 0.0191; N 0.2966 0.6831 0.8406; N 0.6389 0.8581 0.0845; N 0.2862 0.8272 0.9342; C 0.6931 0.9086 0.7292; C 0.4517 0.9692 0.7160; C 0.0537 0.6390 0.0548; C 0.8368 0.5552 0.0326; C 0.2745 0.6623 0.7486; C 0.3301 0.6166 0.8980; C 0.6785 0.8083 0.1634; C 0.7801 0.9070 0.1086; C 0.2030 0.8855 0.8649; C 0.1459 0.7200 0.8301; C 0.4927 0.9025 0.0656; C 0.1744 0.7638 0.9155; C 0.3359 0.8570 0.0280; B 0.4728 0.8319 0.7351; B 0.6601 0.9198 0.8717; B 0.7799 0.6529 0.9116; B 0.8220 0.6859 0.0764; H 0.6320 0.9017 0.6533; H 0.7786 0.8625 0.7613; H 0.7625 0.9608 0.7491; H 0.3582 0.9695 0.7391; H 0.3901 0.9616 0.6401; H 0.5169 0.0223 0.7339; H 0.1209 0.6209 0.1275; H 0.0831 0.6971 0.0513; H 0.0918 0.6060 0.0120; H 0.8702 0.5177 0.9915; H 0.7044 0.5500 0.0093; H 0.9063 0.5403 0.1067; H 0.3896 0.6385 0.7561; H 0.2443 0.7114 0.7043; H 0.1745 0.6211 0.7140; H 0.2244 0.5777 0.8667; H 0.3526 0.6308 0.9684; H 0.4403 0.5889 0.9039; H 0.6908 0.8393 0.2246; H 0.7949 0.7800 0.1822; H 0.5834 0.7660 0.1455; H 0.7523 0.9462 0.0519; H 0.8874 0.8739 0.1193; H 0.8126 0.9382 0.1735; H 0.0937 0.9065 0.8688; H 0.1629 0.8648 0.7944; H 0.2882 0.9314 0.8770; H 0.0478 0.6787 0.8155; H 0.0996 0.7561 0.7689; H 0.4797 0.9457 0.0154; H 0.5110 0.9312 0.1297; H 0.0532 0.7819 0.9070; H 0.2296 0.7280 0.9772; H 0.3539 0.8104 0.0749; H 0.2359 0.8915 0.0271; H 0.4052 0.8233 0.6506; H 0.7322 0.9790 0.8920; H 0.8215 0.6102 0.8688; H 0.8984 0.6706 0.1589; H 0.3690 0.8332 0.7617; H 0.5728 0.7823 0.7735; H 0.5542 0.9185 0.8970; H 0.7602 0.8693 0.9081; H 0.6309 0.6474 0.8840; H 0.8158 0.7167 0.9035; H 0.6728 0.6784 0.0488; H 0.8540 0.7493 0.0630"}, "gas": {"Sr(C9H23N3)(C2H12B2N)2": {"search": "The learned potential OrbMol-v2 relaxed 24 shaken starts, with any groups turned, and no other isomer tried. DFT relaxed the shape that it has in the crystal's start, and the potential's lowest. The second ended lower, by 0.5 kJ/mol.", "ligand_atoms_at_bonding_distance": "Sr has 4 B and 8 H and 3 N", "dipole_D": 6.84, "structure_Å": "Sr -0.197 0.176 -0.005; N -2.128 -0.992 2.724; N -1.338 2.807 -2.168; N -0.117 -1.836 -1.953; N 2.194 1.311 1.041; N 1.981 -1.674 0.297; C -3.452 -0.411 3.064; C -1.820 -2.066 3.699; C -1.933 4.091 -1.721; C -1.298 2.799 -3.650; C -1.475 -2.376 -2.151; C 0.355 -1.251 -3.217; C 2.959 2.077 0.045; C 1.802 2.216 2.135; C 1.715 -2.607 1.406; C 0.776 -2.921 -1.508; C 3.007 0.208 1.584; C 2.111 -2.424 -0.968; C 3.218 -0.920 0.582; B -2.194 -1.615 1.255; B -1.015 0.144 2.825; B -2.243 1.601 -1.642; B 0.136 2.685 -1.589; H -4.226 -1.192 3.007; H -3.686 0.381 2.342; H -3.422 0.017 4.078; H -2.588 -2.852 3.643; H -1.779 -1.648 4.717; H -0.843 -2.502 3.451; H -1.316 4.933 -2.073; H -1.969 4.100 -0.625; H -2.956 4.182 -2.116; H -0.684 3.638 -4.014; H -2.320 2.877 -4.051; H -0.851 1.856 -3.990; H -2.146 -1.568 -2.471; H -1.852 -2.788 -1.205; H -1.478 -3.174 -2.924; H 1.339 -0.776 -3.091; H -0.353 -0.477 -3.539; H 0.433 -2.023 -4.013; H 3.913 2.449 0.479; H 2.362 2.930 -0.298; H 3.192 1.463 -0.837; H 1.225 1.664 2.890; H 1.174 3.023 1.731; H 2.692 2.670 2.620; H 2.545 -3.338 1.511; H 0.776 -3.148 1.239; H 1.603 -2.055 2.347; H 0.973 -3.627 -2.346; H 0.243 -3.492 -0.733; H 2.497 -0.173 2.482; H 4.002 0.586 1.912; H 2.791 -3.295 -0.839; H 2.589 -1.761 -1.707; H 3.593 -0.506 -0.367; H 4.010 -1.600 0.964; H -3.009 -2.522 1.216; H -0.940 0.570 3.966; H -3.370 1.688 -2.098; H 0.832 3.606 -1.987; H -1.071 -2.046 0.978; H -2.517 -0.722 0.474; H 0.063 -0.358 2.490; H -1.322 1.060 2.057; H -1.712 0.554 -2.020; H -2.264 1.658 -0.412; H 0.621 1.607 -1.965; H 0.050 2.710 -0.359"}}}, "run_times": ["r²SCAN single point on a molecule, to choose its spin, in VASP (70 atoms): 68 s on 32 vCPUs (AMD EPYC).", "rev-vdW-DF2 relaxation of a crystal and its cell in VASP (280 atoms): 1,990 s on 32 vCPUs (AMD EPYC).", "single points on a crystal, up to r²SCAN+rVV10, in VASP (280 atoms): 810 s on 32 vCPUs (AMD EPYC).", "single points on a crystal, up to PBE0, in VASP (280 atoms): 2,199 s on 32 vCPUs (AMD EPYC).", "rev-vdW-DF2 single point on a molecule in its crystal's shape, in VASP (70 atoms): 113 s on 32 vCPUs (AMD EPYC).", "a search of a molecule's shapes, with the learned potential OrbMol-v2 (70 atoms): 206 s on 8 vCPUs (Intel Xeon).", "rev-vdW-DF2 relaxation of a molecule in VASP, 2 runs (70 atoms): 354 to 553 s each on 32 vCPUs (AMD EPYC).", "single points on a molecule, up to r²SCAN+rVV10, in VASP (70 atoms): 1,146 s on 32 vCPUs (AMD EPYC).", "single points on a molecule, up to PBE0, in VASP (70 atoms): 260 s on 32 vCPUs (AMD EPYC)."]}